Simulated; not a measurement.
{"formula": "TlPbBiS3", "space_group": "P2_1/m", "property": "spin–orbit splittings at the band edges", "method": {"name": "r²SCAN with spin–orbit coupling", "program": "dft", "known_error": "In our tests on 11 semiconductors with no atom heavier than tellurium, r²SCAN's split-off energies were typically 5% under the measured ones (in Carrier and Wei, arXiv:cond-mat/0403409), while its gaps are usually too narrow, and its spin splittings have had only one test against measurement (Sakano et al., arXiv:1205.3005)."}, "notes": ["The bands, and so the gap, were made self-consistent with spin–orbit coupling, with no atom moved.", "The crystal has an inversion, which with time reversal keeps every level twofold, so no band's spins are split.", "Coordinates of k are in the reciprocal axes of the conventional cell.", "The remaining notes are on the crystal's structure and ground state.", "The ground state's two gaps alone don't show whether spin–orbit coupling has inverted the bands.", "Without spin–orbit coupling, the gap in r²SCAN+rVV10 of a compound of Pb, Bi or Po can be far wider than the real one, as it is in PbTe and Bi₂Te₃.", "With spin–orbit coupling a gap in r²SCAN+rVV10 is usually too narrow, unless the bands are inverted, so it needn't be nearer the real one than the gap without."], "caution": "Some of these results are doubtful; see the notes after them.", "values": {"r²SCAN_gap_without_the_coupling_eV": 0.8, "r²SCAN_gap_with_the_coupling_eV": 0.32, "valence_top_at": "near k = (0.02, 0, 0.46)", "conduction_bottom_at": "zone-boundary point k = (0, 0, 0.5)", "valence_spin_splitting_meV": 0, "valence_spin_splitting_coefficient_α_eV_Å": 0, "conduction_spin_splitting_meV": 0, "conduction_spin_splitting_coefficient_α_eV_Å": 0}, "structure": {"cell": {"a": 7.715, "b": 4.123, "c": 10.066, "beta": 93.08}, "sites": [["Tl", "2e", 0.0799, 0.25, 0.1662], ["Pb", "2e", 0.7508, 0.25, 0.5006], ["Bi", "2e", 0.4163, 0.25, 0.8321], ["S", "2e", 0.1171, 0.25, 0.6583], ["S", "2e", 0.4476, 0.25, 0.3278], ["S", "2e", 0.7151, 0.25, 0.0094]], "relaxed_in": "r²SCAN+rVV10", "starting_structure": "a calculated one from the Alexandria database"}, "ground_state": {"method": "r²SCAN+rVV10", "program": "dft", "energy_above_hull_meV_per_atom": 6, "magnetic_order": "none"}, "notes_on_the_results": {"notes": ["In so narrow a gap the coupling may have inverted the bands, which this calculation doesn't check.", "Without the coupling, neither edge is a threefold level that lies clear of the other bands, so no split-off energy is given.", "The remaining notes are on the crystal's structure and ground state.", "Learned potentials relaxed some other structures of this formula and put them higher, and DFT didn't calculate them, so one may still be lower."]}, "run_times": {"this_property": ["r²SCAN single point, 2 runs (12 atoms): 10 s (36 k-points) and 10 s (120 k-points) on 4 vCPUs.", "r²SCAN single point with band energies (12 atoms, 36 k-points, bands at 86 k-points): 11 s on 16 vCPUs (AMD EPYC).", "r²SCAN single point with band energies, 3 runs (12 atoms, 36 k-points): from 7 s (bands at 20 k-points) to 16 s (bands at 32 k-points) on 4 vCPUs, summing to 30 s.", "r²SCAN+SOC single point with band energies (12 atoms, 36 k-points, with a search for the band edges over many further k-points): 14 s on 16 vCPUs (Intel Xeon).", "Together these used 10 vCPU-minutes."]}}